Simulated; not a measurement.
{"formula": "CoCuSb", "space_group": "P4/nmm", "property": "electric field gradients and quadrupole couplings", "method": {"name": "r²SCAN", "program": "dft", "known_error": "In our tests on 74 crystals, none a known magnet or with a U, 83 quadrupole couplings lay typically 10% from the measured ones, but small ones can be far off, and in four salts with nearly degenerate d orbitals Fe's Mössbauer splittings were mostly 1.6 to 3 times too large."}, "notes": ["The gradients are for atoms at rest. Vzz is the tensor's principal value of largest size. A coupling is the size of eQVzz/h, for the isotope's tabulated quadrupole moment Q (Stone, IAEA, INDC(NDS)-0833, 2021).", "Spin–orbit coupling is left out, which can move the gradients at and beside Sb. In our tests it moved some heavy elements' by next to nothing, and Bi's in Bi₂Se₃ by over half.", "The gradients are those of the magnetic state, whose order, uneven filling of the orbitals or slight distortion can give a site a gradient or an asymmetry that the structure's symmetry forbids. Where it makes a site's atoms differ, the largest is given. An NQR line leaves out the hyperfine field of that order, which would split it.", "The remaining notes are on the crystal's structure and ground state.", "r²SCAN puts the magnetic metals Cr, Fe and Co too low in energy beside many of their compounds, so one that has been made can seem unstable, most of all where that element is among its competing phases.", "r²SCAN can give a metal moments that are too large, or that the real one lacks, and can choose the wrong order."], "caution": "Some of these results are doubtful; see the notes after them.", "structure": {"origin_choice": 2, "cell": {"a": 3.948, "c": 6.004}, "sites": [["Co", "2a", 0.75, 0.25, 0], ["Cu", "2c", 0.25, 0.25, 0.2726], ["Sb", "2c", 0.25, 0.25, 0.7136]], "relaxed_in": "r²SCAN", "starting_structure": "a calculated one from the Alexandria database"}, "values": {"sites": {"Co": {"Vzz_1e21_V_per_m2": 4.6, "asymmetry": 0.0, "isotope": "59Co", "quadrupole_coupling_size_MHz": 46.7, "highest_NQR_line_MHz": 10.0}, "Cu": {"Vzz_1e21_V_per_m2": -1.89, "asymmetry": 0.0, "Vzz_axis": "along c (towards a neighbouring Sb)", "isotope": "63Cu", "quadrupole_coupling_size_MHz": 10.0, "highest_NQR_line_MHz": 5.02}, "Sb": {"Vzz_1e21_V_per_m2": -12.2, "asymmetry": 0.0, "isotope": "121Sb", "quadrupole_coupling_size_MHz": 160, "highest_NQR_line_MHz": 48.0}}}, "ground_state": {"method": "r²SCAN", "program": "dft", "energy_above_hull_meV_per_atom": 126, "magnetic_order": "ferromagnetic"}, "notes_on_the_results": {"notes": ["By Löwdin's projections, Cu's d orbitals hold 9.75 electrons, and dxy + dx²−y² − (dxz + dyz)/2 − dz² is −0.01, with z along the axis of Vzz. These counts move charge from anions to cations, so they compare only between sites with like neighbours, and to about 0.03 electron. A positive imbalance makes Vzz more positive, but uneven p orbitals, which aren't counted, often outweigh it.", "At Co and Sb, a coarser mesh of k-points may change the gradient by up to a quarter, or by 0.04 × 10²¹ V/m² where it is small."]}, "run_times": {"this_property": ["r²SCAN single point with electric field gradients, 2 runs (6 atoms, spin-polarised): 36 s (2,016 k-points) and 62 s (4,050 k-points) on 16 vCPUs (AMD EPYC).", "r²SCAN single point (6 atoms, 1,024 k-points, spin-polarised): 89 s on 4 vCPUs (AMD EPYC).", "Together these used 32 vCPU-minutes."]}}